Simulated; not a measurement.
{"formula": "Na2AcPuSe4", "space_group": "P2/m", "property": "band gap", "method": {"name": "HSE06, without phonons or spin–orbit coupling", "program": "dft", "known_error": "We have no test on such magnets, and in our tests on four magnetic dioxides of actinides HSE06 missed the measured gap by 0.3 eV on average."}, "notes": ["The least direct gap is taken within one spin.", "Spin–orbit coupling, which is left out, splits a partly filled f shell, and may change this gap markedly.", "Coordinates of k are in the reciprocal axes of the conventional cell.", "The remaining notes are on the crystal's structure and ground state.", "A partly filled 5f shell has several states in r²SCAN, and a calculation can end in one that is up to 0.1 eV per atom above the lowest, with another gap and another ranking of the magnetic orders.", "r²SCAN puts the filled 5f levels of plutonium too high and the empty ones too low, so the real gap may be much wider than r²SCAN's.", "r²SCAN+rVV10 can choose the wrong magnetic order, or give one to a crystal that really has none."], "caution": "The crystal's structure or ground state is in some doubt; see the notes after the results.", "structure": {"cell": {"a": 7.297, "b": 4.355, "c": 7.572, "beta": 110.19}, "sites": [["Na", "1a", 0, 0, 0], ["Na", "1f", 0, 0.5, 0.5], ["Ac", "1e", 0.5, 0.5, 0], ["Pu", "1g", 0.5, 0, 0.5], ["Se", "2m", 0.2533, 0, 0.739], ["Se", "2n", 0.2616, 0.5, 0.2661]], "relaxed_in": "r²SCAN+rVV10", "starting_structure": "a calculated one from the Alexandria database"}, "values": {"band_gap_eV": 2.17, "gap_type": "indirect", "valence_top_at": "Γ", "conduction_bottom_at": "zone-boundary point k = (0.5, 0.5, −0.5)", "least_direct_gap_eV": 2.25, "least_direct_gap_at": "Γ", "band_gap_with_spin_orbit_eV": null}, "ground_state": {"method": "r²SCAN+rVV10", "program": "dft", "energy_above_hull_meV_per_atom": 11, "band_gap_eV": 0.79, "band_gap_with_spin_orbit_eV": 0.7, "magnetic_order": "ferromagnetic", "kind_of_order_is_decided_in_this_method": false}, "notes_on_the_results": {"notes": ["Both edges belong to the majority spin.", "HSE06 with spin–orbit coupling isn't set up here for magnets. The change that the coupling makes in r²SCAN+rVV10 would leave a gap of 2.07 eV, but what it does to this partly filled shell there needn't hold in HSE06.", "The remaining notes are on the crystal's structure and ground state.", "The ground state's moments on plutonium are the spins alone, without the orbital moments that spin–orbit coupling brings. The real moments on plutonium, and their order, may be quite different, or they may vanish.", "The magnetic order is undecided, since the lowest states are too close to rank with confidence.", "The gap depends on the order: in r²SCAN+rVV10 and on the same k-points, another state, with opposed spins and no net moment, has a gap that is 0.13 eV wider."]}, "run_times": {"this_property": ["HSE06 single point with band energies, 2 runs (8 atoms, 45 k-points, bands at 9 k-points, spin-polarised): 6.3 to 7.5 min each on 32 vCPUs (Intel Xeon).", "PBEsol+U single point, 2 runs (8 atoms, 12 k-points, spin-polarised): 21 to 34 s each on 4 vCPUs (Intel Xeon).", "PBEsol+U search for the lowest filling of the orbitals (8 atoms, 12 k-points, spin-polarised, light settings): 82 s on 4 vCPUs (Intel Xeon).", "Together these used 7.6 vCPU-hours."]}}